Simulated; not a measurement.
{"formula": "MnNiSb2", "space_group": "P-3m1", "property": "magnetic ground state among collinear orders", "method": {"name": "r²SCAN", "program": "dft", "known_error": "On metals of V to Ni other than oxides and halides in our tests, it told rightly whether a magnet has a net moment or is an antiferromagnet in 82 of 96, made strong magnets' net moments 14% too large on average, and gave moments to 13 of 22 that have no magnetic order. Its competing phases and elements may have used any of our builds. Put on one zero, their energies agreed within 0.13 meV per atom in nine of ten, but about one magnetic run in fifty ended in another state."}, "notes": ["The moments are spins alone, and a site's is that within a sphere whose radius is about 0.4 of its atom's shortest bond.", "The values with spin–orbit coupling rest on a further run, with no atom moved and the spins started along c. All the others leave it out.", "Plain r²SCAN's moments in the antiferromagnetic metals that we tested were about right where the measured ones are large, but 1 to 2 μB too high where those are about 2 μB or less. Plain r²SCAN also gives moments, small or large, to many metals that have no magnetic order."], "caution": "Some of these results are doubtful; see the notes after them.", "structure": {"cell": {"a": 4.053, "c": 5.421}, "sites": [["Mn", "1a", 0, 0, 0], ["Ni", "1b", 0, 0, 0.5], ["Sb", "2d", "1/3", "2/3", 0.2776]], "relaxed_in": "r²SCAN", "starting_structure": "a calculated one from the Materials Project"}, "values": {"magnetic_order": "antiferromagnetic", "kind_of_order_is_decided_in_this_method": true, "net_moment_μB_per_formula_unit": 0.0, "site_moments_μB": {"Mn": [3.85, -3.85], "Sb": [0.07, -0.07]}, "with_spin_orbit": {"sizes_of_spin_moments_μB": {"Mn": 3.85}}, "without_it_on_the_same_k_points": {"sizes_of_spin_moments_μB": {"Mn": 3.85}}, "list_of_orders": [{"order": "the ground state's order (spins opposed in none of the Mn–Mn pairs at 4.07 Å, all at 5.41 Å and none at 7.05 Å)", "energy_meV_per_magnetic_atom": -31}, {"order": "spins opposed in 2/3 of the Mn–Mn pairs at 4.07 Å, none at 5.41 Å and 2/3 at 7.05 Å", "energy_meV_per_magnetic_atom": -18.6}, {"order": "spins opposed in 2/3 of the Mn–Mn pairs at 4.07 Å, none at 5.41 Å and 1/3 at 7.05 Å", "energy_meV_per_magnetic_atom": -1.5}, {"order": "parallel spins", "energy_meV_per_magnetic_atom": 0}]}, "ground_state": {"method": "r²SCAN", "program": "dft", "energy_above_hull_meV_per_atom": 74}, "notes_on_the_results": {"notes": ["By their coarse meshes of k-points, the list's energies can be several meV off.", "Spins are parallel out to 4.05 Å, and opposed in all of the Mn–Mn pairs at 5.42 Å and in all at 6.77 Å. The spins form alternating (001) layers, 5.4 Å apart.", "This is the lowest state found from six collinear starts. The list's distances and energies, per Mn, are from rougher runs with fewer k-points, on the structure relaxed from parallel spins. With the two compared states relaxed and with the full k-points, this state lies 39 meV per Mn below parallel spins. The list leaves out further states, from +7.2 up."]}}